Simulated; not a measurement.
{"formula": "Cu2InGaS4", "space_group": "I-4", "property": "second-order optical susceptibility", "method": {"name": "r²SCAN perturbation theory to third order, for the electrons at low frequency with the ions held", "program": "The DFT code, with our own scripts for the figures over directions", "known_error": "In our tests on CdTe, ZnGeP₂, GaAs and ZnO, whose gaps in r²SCAN are under 1.5 eV, the largest entries were 1.2, 1.2, 1.35 and 3.2 times those measured with infrared light (ZnO's by Zu et al., arXiv:2304.14532), and a smaller entry was far rougher."}, "notes": ["The response has local fields but no excitons, and keeps r²SCAN's own gap, which is about 0.8 eV on its k-mesh, though a mesh can miss the band edges.", "d is half of χ⁽²⁾, in Voigt's notation with x, y and z along a, b and c. Symmetry, and Kleinman's at low frequency, gives the entries that aren't listed, and all change sign in the inverted crystal.", "A powder's d is Kurtz and Perry's root mean square over orientations, which ignores phase matching. The largest d is a size, without its sign.", "Copper's filled 3d levels lie too high in r²SCAN, which often makes the gap far too narrow, so the electrons' response may be several times too large.", "The remaining notes are on the crystal's structure and ground state.", "r²SCAN puts Cu's and Ag's filled d levels too high, so such a compound's gap is typically 0.6 to 1.1 eV too narrow, and can close."], "values": {"powder_d_pm_per_V": 19.9, "largest_d_with_pump_and_harmonic_polarised_alike_pm_per_V": 27.3, "light_polarised_for_that_d": "at θ = 55° from z and φ = 11° from x", "d_pm_per_V": {"d31": -21.8, "d14": -9.0}, "refractive_indices_for_light_polarised": {"across c": 2.814, "along c": 2.799}, "miller_ratio_pm_per_V": 0.061}, "structure": {"cell": {"a": 5.416, "c": 10.839}, "sites": [["Cu", "2a", 0, 0, 0], ["Cu", "2c", 0, 0.5, 0.25], ["In", "2b", 0, 0, 0.5], ["Ga", "2d", 0, 0.5, 0.75], ["S", "8g", 0.2342, 0.2363, 0.8685]], "relaxed_in": "r²SCAN", "starting_structure": "a calculated one from the Open Quantum Materials Database"}, "ground_state": {"method": "r²SCAN", "program": "dft", "energy_above_hull_meV_per_atom": 4, "magnetic_order": "none"}, "notes_on_the_results": {"notes": ["Miller's ratio is the powder's d over the cube of the mean linear susceptibility. The run bounds its own numerical error at 0.01 pm/V in an entry of d."]}, "run_times": {"this_property": ["r²SCAN DFPT Raman tensors and χ⁽²⁾ with their ground state (8 atoms, 5×5×5 k-mesh, 10×10×10 k-mesh for the density and further k-points of its own for the field's response): 9.2 min on 16 vCPUs (AMD EPYC)."]}}